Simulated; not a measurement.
{"formula": "Ca2Zn3Bi4", "space_group": "Cmce", "property": "relaxed structure and formation energy", "method": {"name": "r²SCAN+rVV10", "program": "our DFT code"}, "notes": ["A learned potential took the relaxation's first steps, and DFT finished it. No distortion of lower symmetry was looked for, except any that an order of spins or orbitals brings, so the crystal may be unstable against one.", "The values with spin–orbit coupling rest on a further run, with no atom moved. All the others leave it out. In our tests on six compounds, our DFT code and VASP differed by 0.01 eV per atom on average in the coupling's effect on the formation energy.", "The hull is built from a list of measured and predicted phases of these elements, in the same method. Most of those were relaxed by a learned potential and then loosely by DFT, which in a few left the potential's cell as it was.", "Without spin–orbit coupling, which lowers free atoms of Tl, Pb, Bi and Po, the cohesive energy is too high.", "The states at the Fermi level are averaged over about 0.1 eV.", "A label such as Zn1 counts that element's sites, in the structure's order.", "The formation energy is relative to fcc Ca, hcp Zn and rhombohedral Bi.", "Our list of phases has no other structure of this formula, so none was compared."], "values": {"formation_energy_eV_per_atom": -0.364, "energy_above_hull_meV_per_atom": 90, "cohesive_energy_eV_per_atom": 2.55, "band_gap_eV": 0.0, "states_at_fermi_level_per_eV_per_atom": 0.33, "unenhanced_sommerfeld_coefficient_mJ_per_K2_per_mol_of_atoms": 0.77, "density_g_per_cm3": 7.92, "volume_Å3_per_atom": 25.9, "magnetic_order": "none", "formation_energy_with_spin_orbit_eV_per_atom": -0.35, "band_gap_with_spin_orbit_eV": 0.0, "states_at_fermi_level_with_spin_orbit_per_eV_per_atom": 0.34, "dimensions_of_bonding": 3, "is_polar": false, "nearest_neighbours_Å": {"Zn–Bi": 2.75, "Ca–Bi": 3.3}, "neighbours": {"Ca": "8 Bi at 3.30 to 3.53 Å, 6 Zn (2 at 3.39, 2 at 3.67 and 2 at 3.92 Å) and 1 Ca at 4.05 Å", "Zn1": "6 Bi (4 at 2.86 and 2 at 3.03 Å) [octahedron, angles 72 to 108°]", "Zn2": "5 Bi (1 at 2.75, 2 at 2.77 and 2 at 3.23 Å), 2 Zn at 3.36 Å and 4 Ca (2 at 3.39 and 2 at 3.67 Å)", "Bi1": "3 Zn (1 at 2.75 and 2 at 2.86 Å), 2 Bi at 3.36 Å and 4 Ca (2 at 3.48 and 2 at 3.52 Å)", "Bi2": "5 Zn (2 at 2.77, 1 at 3.03 and 2 at 3.23 Å) and 4 Ca (1 at 3.30, 1 at 3.34 and 2 at 3.53 Å)"}, "lowest_mixture_of_other_formulas": [{"formula": "Ca9Zn4Bi9", "space_group": "Pbam", "share_of_atoms": 0.497, "formation_energy_eV_per_atom": -0.812, "structure_is_from": "the Materials Project"}, {"formula": "Ca4Zn51", "space_group": "R-3", "share_of_atoms": 0.262, "formation_energy_eV_per_atom": -0.193, "structure_is_from": "the Materials Project"}, {"formula": "Bi", "share_of_atoms": 0.241}], "energy_above_that_mixture_meV_per_atom": 90}, "structure": {"cell": {"a": 6.725, "b": 15.948, "c": 8.695}, "sites": [["Ca", "8f", 0, 0.12, 0.4244], ["Zn", "4a", 0, 0, 0], ["Zn", "8e", 0.25, 0.2785, 0.25], ["Bi", "8e", 0.25, 0.4511, 0.25], ["Bi", "8f", 0, 0.1871, 0.0608]], "relaxed_in": "r²SCAN+rVV10", "before_relaxation": {"source": "a guess, made by putting other elements into a known structure and scaling its cell", "space_group": "Cmce", "cell": {"a": 6.594, "b": 16.489, "c": 8.796}, "sites": [["Ca", "8f", 0, 0.1168, 0.4231], ["Zn", "4a", 0, 0, 0], ["Zn", "8e", 0.25, 0.2799, 0.25], ["Bi", "8e", 0.25, 0.4476, 0.25], ["Bi", "8f", 0, 0.1871, 0.0563]]}}, "notes_on_the_results": {"notes": ["No lower state came from starting with parallel spins."], "on_the_method": {"known_error": "On compounds with a large volume per atom in our tests, it missed measured formation enthalpies by 0.06 eV per atom and volumes by 1.7% on average. Its competing phases and elements may have used any of our builds. Put on one zero, their energies agreed within 0.13 meV per atom in nine of ten, but about one magnetic run in fifty ended in another state."}}, "run_times": {"relaxation_and_ground_state": ["The learned potential PET-MAD, first guess at the structure, which DFT may not use (18 atoms): 13 s on 4 vCPUs (AMD EPYC).", "Our DFT code, r²SCAN+rVV10 single point (18 atoms, 24 k-points, spin-polarised): 20 s on 4 vCPUs (AMD EPYC).", "Our DFT code, r²SCAN+rVV10 single point, 4 runs (18 atoms): from 5 s (80 k-points, light settings) to 22 s (80 k-points, spin-polarised, light settings) on 16 vCPUs, summing to 58 s.", "Our DFT code, r²SCAN+rVV10 relaxation, 2 runs (18 atoms): 14 s (96 k-points, 5 steps) and 15 s (240 k-points, 4 steps) on 16 vCPUs (AMD EPYC).", "Our DFT code, r²SCAN+rVV10 single point with band energies (18 atoms, 120 k-points, bands at 98 k-points): 24 s on 16 vCPUs (AMD EPYC).", "Our DFT code, r²SCAN+rVV10 single point with density of states (18 atoms, 48 k-points, 384-point k-mesh for the density of states): 21 s on 16 vCPUs (AMD EPYC).", "Our DFT code, r²SCAN+rVV10+SOC single point with density of states (18 atoms, 48 k-points, 384-point k-mesh for the density of states): 56 s on 16 vCPUs (Intel Xeon).", "Together these used 52 vCPU-minutes."]}}